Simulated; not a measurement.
{"formula": "Co4Pt5", "space_group": "I4/mmm", "property": "shifts of the vibrations at Γ with pressure", "method": {"name": "harmonic modes at Γ, from force constants by displacements in r²SCAN, in cells with 2% less and more volume, with the shape and atoms relaxed, in the same magnetic order", "program": "The DFT code, with our own scripts for the modes and their slopes", "known_error": "In our only test on a metal, Sb, the slope was nearly twice the measured one, while in 14 insulators without moments, half of 62 measured slopes, all under 10 cm⁻¹ per GPa, were met within 0.4."}, "notes": ["A Grüneisen parameter is −d ln ν/d ln V, and a slope is that times the frequency over the bulk modulus, both at zero pressure and 0 K.", "In our tests, two codes' Grüneisen parameters differed by up to 0.15 for lines above 170 cm⁻¹, and mostly by up to 0.4 for those from 90 to 150, and none under 90 was compared. For a line near 90 cm⁻¹ that pressure softens fast, they were −5.9 and −4.4.", "In our tests on 20 non-magnetic metals in r²SCAN, 1.5 times the k-points along each axis changed the highest line's Grüneisen parameter by 3% or less in 18, and by 10 and 14% in the other two.", "The k-points can move a metal's low modes far: in our tests a denser mesh raised one by half in one metal, and made a large imaginary one real in another.", "Wavevectors q are in the reciprocal axes of the conventional cell. After ≡ comes the shortest equivalent one.", "The values leave out spin–orbit coupling.", "The remaining notes are on the crystal's structure and ground state.", "r²SCAN puts the magnetic metals Cr, Fe and Co too low in energy beside many of their compounds, so one that has been made can seem unstable, most of all where that element is among its competing phases.", "r²SCAN can give a metal moments that are too large, or that the real one lacks, and can choose the wrong order."], "caution": "Some of these results are doubtful; see the notes after them.", "structure": {"cell": {"a": 8.137, "c": 3.7}, "sites": [["Co", "8h", 0.3247, 0.3247, 0], ["Pt", "2a", 0, 0, 0], ["Pt", "8i", 0.3235, 0, 0]], "relaxed_in": "r²SCAN", "starting_structure": "a calculated one from the Alexandria database"}, "values": {"bulk_modulus_GPa": 222, "percent_change_of_axes_for_1_percent_of_volume": {"a": 0.31, "c": 0.38}}, "ground_state": {"method": "r²SCAN", "program": "dft", "energy_above_hull_meV_per_atom": 38, "magnetic_order": "ferromagnetic"}, "notes_on_the_results": {"notes": ["The line at 159 cm⁻¹ moves too unevenly on the two sides to have a single slope. Squeezing and stretching give Grüneisen parameters of −2.16 and 0.18. Any other figure for such a line is the mean of the two sides', and counts as no value.", "If it's really a metal, free electrons largely hide the infrared lines.", "Its harmonic spectrum, by frozen waves, has a mode of 208i cm⁻¹ at the zone-boundary point q = (0, 0, 1) ≡ (1, 0, 0). Harmonic force constants are symmetric, but those from this crystal's frozen waves depart from that by up to 0.77 eV/Å², where under 0.01 is usual. So the waves' forces are unsound, perhaps because the electrons didn't keep one state as the atoms moved, and they don't show whether the crystal would distort. The same may have spoilt the numbers here. r²SCAN can invent an imaginary mode in a magnetic metal: in our test it gave a stable ferromagnet (hcp Co) a large one, in two programs. In those waves only one wavevector has an imaginary mode, as in that test, so it may well be invented, and the same error may be in the other modes."]}, "run_times": {"this_property": ["r²SCAN relaxation in a fixed cell, 5 runs (9 atoms, 1,029 k-points, spin-polarised): from 26 s (2 steps) to 43 s (4 steps) on 16 vCPUs (AMD EPYC), summing to 2.9 min.", "r²SCAN finite-difference Γ-point phonons with their ground state, 3 runs (9 atoms, 1,029 k-points, spin-polarised): 16 to 23 min each on 16 vCPUs, summing to 57 min.", "Together these used 16 vCPU-hours."]}}